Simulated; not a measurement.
{"formula": "Ti4Cu2Ga5", "space_group": "P2/m", "property": "plasma frequency and Fermi velocity", "method": {"name": "r²SCAN", "program": "The DFT code and BoltzTraP2 26.3.1", "known_error": "In our tests on 28 metals, its plasma frequencies missed the measured ones by 13% in the median and were mostly too high, most of all in the magnets Fe and FeSn, at 1.7 and 2.6 times the measured."}, "notes": ["BoltzTraP2 interpolated the bands from 3383 irreducible k-points. The sums over the Fermi surface are at 300 K, without spin–orbit coupling. The plasma frequency is Drude's, unscreened. All electrons are taken to have one mean free path λ, which isn't calculated. Correlations that make electrons heavier are left out.", "These are the figures of the magnetic order that is given, and can change much with that order."], "caution": "The crystal's structure or ground state is in some doubt; see the notes after the results.", "values": {"plasma_frequency_eV": 2.47, "rms_fermi_velocity_1e5_m_per_s": 2.41, "resistivity_times_mean_free_path_1e-16_ohm_m2": 21.3, "lowest_plasma_frequency_eV": 1.81, "highest_plasma_frequency_eV": 3.25, "resistivity_times_mean_free_path_along_best_axis_1e-16_ohm_m2": 12.7, "resistivity_times_mean_free_path_along_worst_axis_1e-16_ohm_m2": 36.4}, "structure": {"cell": {"a": 6.67, "b": 2.836, "c": 8.757, "beta": 94.05}, "sites": [["Ti", "2m", 0.221, 0, 0.5558], ["Ti", "2m", 0.3362, 0, 0.1106], ["Cu", "2n", 0.4417, 0.5, 0.3664], ["Ga", "1b", 0, 0.5, 0], ["Ga", "2n", 0.0724, 0.5, 0.2996], ["Ga", "2n", 0.3124, 0.5, 0.8329]], "relaxed_in": "r²SCAN", "starting_structure": "a calculated one from the Alexandria database"}, "ground_state": {"method": "r²SCAN", "program": "dft", "energy_above_hull_meV_per_atom": 54, "magnetic_order": "antiferromagnetic"}, "notes_on_the_results": {"notes": ["The plasma frequency is 3.25 eV along b, 2.09 at 7° from [10−1] and 1.81 at 22° from [101], with a root mean square of 2.47. On their own k-mesh, these sums have 0.60 states per eV and atom at the Fermi level.", "The resistivity times λ is 12.7 × 10⁻¹⁶ Ω m² along b, 28.8 at 9° from [10−1] and 36.4 at 25° from [101], with a harmonic mean of 21.3.", "The remaining notes are on the crystal's structure and ground state.", "Only some starts reach its moments, and DFT often gives such a metal moments that the real one lacks, so this one's may not be real."]}, "run_times": {"this_property": ["r²SCAN single point with band energies, 19 runs (22 atoms, 288 k-points, spin-polarised): from 53 s (bands at 70 k-points) to 3.1 min (bands at 320 k-points) on 16 vCPUs, summing to 40 min.", "BoltzTraP2, band interpolation and Boltzmann transport, 4 runs (22 atoms, 24 bands): from 4 s (70 irreducible k-points) to 10 s (182 irreducible k-points) on 4 vCPUs (Intel Xeon), summing to 28 s.", "BoltzTraP2, band interpolation and Boltzmann transport (22 atoms, 24 bands, 3,383 irreducible k-points): 39 s on 32 vCPUs (AMD EPYC).", "Together these used 11 vCPU-hours."]}}